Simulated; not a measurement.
{"formula": "AgSnO(PO4)", "space_group": "C2/c", "property": "point defect", "of": {"defect": "Ag on Sn's site"}, "method": {"name": "HSE06 supercell at one k-point, with the atoms held where r²SCAN left them after a search in PBEsol, and corrected for its size", "program": "VASP 6.6.1, with our DFT code for the band gap and the permittivities, and pydefect 0.10.1 for the correction"}, "notes": ["Charges from +1 to −3 were calculated, in a supercell of 80 atoms whose images lie 10.3 Å apart. There, at one mean-value k-point, away from Γ, VASP relaxed 19 defect structures with PBEsol, and then, with r²SCAN, the best at each charge that the defect held. A relaxation stops, often at its first step in the second functional, once it is predicted to gain under 4 meV more in the first or 8 meV in the second, and that gain is counted. One that runs out of steps may have up to 50 meV left. The size correction (after Kumagai and Oba) uses a static permittivity of 8.1 to 11.5 by axis.", "The remaining notes are on the crystal's structure and ground state.", "r²SCAN puts Cu's and Ag's filled d levels too high, so such a compound's gap is typically 0.8 to 1.5 eV too narrow, and can close."], "caution": "Some of these results are doubtful; see the notes after them.", "structure": {"cell": {"a": 6.944, "b": 8.795, "c": 7.253, "beta": 116.1}, "sites": [["Ag", "4e", 0, 0.3363, 0.25], ["Sn", "4a", 0, 0, 0], ["P", "4e", 0, 0.6818, 0.25], ["O", "4e", 0, 0.0827, 0.25], ["O", "8f", 0.0905, 0.2173, 0.6317], ["O", "8f", 0.1779, 0.4233, 0.9006]], "relaxed_in": "r²SCAN", "starting_structure": "a calculated one from the Alexandria database"}, "values": {"stable_charges": null, "transition_levels": null}, "ground_state": {"method": "r²SCAN", "program": "our DFT code", "energy_above_hull_meV_per_atom": 30, "magnetic_order": "none"}, "notes_on_the_results": {"notes": ["VASP then ran HSE06 on four of the defect's structures and on the perfect cell, with the atoms held. Those are the states that were stable in r²SCAN or might become so, with any other spin that lay lowest in PBEsol but that neither of the two could hold, and the hybrid hasn't tested any other charge. The valence-band top is the perfect cell's highest level, moved by r²SCAN's step from its k-point to the true top, and the gap of 3.2 eV is HSE06's by our DFT code. These values leave out spin–orbit coupling, which narrows the ground state's gap by 0.06 eV.", "Its levels in HSE06 aren't settled, since not every run finished soundly.", "Counting from the valence-band top, the study from r²SCAN's energies, in the same gap, has (0/−1) at 0.17 eV; (−1/−2) at 2.00 eV.", "These further numbers aren't settled. By HSE06's own states, at −1, −2 and −3, (−1/−2) lies 1.53 eV above the valence-band top, and (−2/−3) lies 0.03 eV below the conduction-band bottom."], "on_the_method": {"known_error": "This sort of defect wasn't checked systematically, but donors' levels deeper than 0.1 eV were 0.3 eV from measured ones on average, and anion vacancies' 0.5 eV."}}, "run_times": {"this_property": ["Our DFT code, r²SCAN single point (16 atoms, 48 k-points): 16 s on 4 vCPUs (Intel Xeon).", "Our DFT code, HSE06 single point with band energies (16 atoms, 48 k-points, bands at 2 k-points): 29 s on 16 vCPUs (AMD EPYC).", "Our DFT code, r²SCAN single point with band energies (16 atoms, 100 k-points, bands at 4 k-points): 20 s on 4 vCPUs (Intel Xeon).", "Our DFT code, r²SCAN DFPT Γ-point phonons, permittivity and Born charges with their ground state (16 atoms, 84 k-points, further k-points of its own for the field's response): 1.9 min on 16 vCPUs (Intel Xeon).", "pydefect, finite-size charge corrections, 23 runs: 2 to 3 s each on 4 vCPUs, summing to 58 s.", "Its runs, timed or not, include those on the perfect crystal, and the semilocal search for the defect's structures."]}}